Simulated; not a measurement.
{"material": "amorphous As₂₁Ge₂₁S₅₈", "nominal_atomic_percent": {"As": 21.0, "Ge": 21.0, "S": 58.0}, "how_its_cells_were_made": "A learned potential (a NEP) cooled 6 melts of about 100 atoms (starting temperature 1200 K) at 0.7 K/ps, under 0.3 GPa, and another, PET-MAD, annealed them. VASP, in r²SCAN+rVV10 without spin, then relaxed each glass's atoms and volume at 0 K. The melts were cooled under a load, which was chosen to bring six trial glasses near their measured densities. So fast a quench leaves more disorder than a real glass has, and the composition may really crystallise or unmix.", "cell": "Number 6 of 6. One cell's values scatter about the glass's.", "atoms_in_the_cell": {"As": 22, "Ge": 22, "S": 60}, "structure": {"method": "A learned potential's quench, last relaxed in r²SCAN+rVV10 by our DFT code.", "cubic_cell_side_angstrom": 14.006, "positions_angstrom": {"As": [[12.03, 0.02, 7.6], [12.31, 7.8, 0.98], [0.03, 3.29, 11.82], [2.31, 11.1, 1.74], [4.65, 8.44, 12.97], [4.79, 10.46, 6.91], [5.38, 7.23, 6.21], [8.92, 11.17, 8.69], [5.19, 5.9, 0.89], [1.39, 7.77, 2.69], [1.17, 4.0, 5.01], [13.77, 5.72, 6.11], [1.89, 3.2, 7.39], [0.56, 10.82, 7.29], [7.86, 10.36, 12.8], [6.08, 9.35, 5.05], [8.98, 0.78, 3.7], [1.39, 4.55, 13.47], [6.41, 9.16, 0.5], [6.24, 12.48, 6.85], [6.75, 3.42, 4.46], [3.57, 3.48, 12.77]], "Ge": [[5.8, 11.43, 1.25], [2.0, 0.18, 11.72], [13.66, 7.23, 11.92], [13.76, 9.35, 9.81], [9.37, 2.22, 6.39], [9.95, 0.21, 10.46], [2.74, 13.17, 6.44], [12.79, 7.18, 4.36], [9.45, 2.64, 12.79], [13.98, 0.78, 4.9], [8.5, 8.86, 9.73], [1.77, 6.43, 8.82], [7.73, 6.34, 8.33], [12.32, 13.9, 2.63], [13.92, 0.1, 13.59], [8.98, 3.36, 9.52], [9.63, 9.07, 4.59], [7.86, 3.56, 1.06], [6.16, 6.29, 12.52], [3.5, 4.68, 5.22], [4.26, 11.73, 12.37], [9.0, 10.6, 2.18]], "S": [[10.55, 10.92, 3.74], [10.07, 3.49, 0.76], [4.58, 2.88, 4.34], [11.83, 1.08, 9.6], [12.58, 10.68, 8.52], [8.92, 8.56, 11.89], [1.12, 7.34, 6.72], [4.46, 6.47, 4.3], [1.05, 13.0, 7.87], [4.45, 5.06, 11.48], [12.41, 6.07, 2.44], [13.08, 1.84, 6.65], [8.14, 1.3, 9.67], [10.14, 2.63, 4.34], [4.1, 12.23, 2.45], [0.54, 8.34, 0.68], [5.02, 9.93, 11.27], [10.21, 3.8, 7.69], [13.91, 9.05, 3.89], [7.36, 6.09, 6.13], [12.89, 2.05, 13.38], [3.07, 11.13, 5.59], [7.14, 2.04, 6.23], [13.0, 12.62, 0.95], [7.2, 1.87, 2.57], [4.61, 14.0, 7.32], [10.98, 7.67, 5.63], [13.63, 9.49, 12.0], [1.66, 6.28, 12.02], [13.28, 7.15, 9.66], [7.23, 2.87, 13.07], [3.74, 4.63, 7.45], [0.09, 13.0, 11.68], [12.04, 6.39, 13.17], [9.88, 0.09, 6.82], [2.08, 0.6, 13.93], [1.76, 9.83, 8.97], [2.47, 10.98, 13.48], [8.57, 8.45, 2.74], [2.18, 0.55, 4.78], [13.46, 1.78, 2.95], [5.83, 12.85, 13.49], [3.7, 13.2, 10.76], [7.15, 5.42, 1.99], [10.2, 0.07, 1.96], [1.53, 2.04, 10.6], [7.37, 12.01, 2.75], [0.55, 4.4, 8.68], [9.73, 7.18, 8.84], [9.85, 11.98, 10.59], [6.48, 8.04, 9.09], [8.05, 9.6, 6.14], [7.1, 4.52, 9.45], [9.95, 0.47, 12.66], [10.32, 3.92, 11.2], [12.83, 12.9, 4.58], [6.83, 11.97, 9.02], [3.17, 9.11, 2.49], [4.51, 3.74, 0.8], [9.7, 10.87, 0.12]]}}, "density": {"method": "The volume that VASP's r²SCAN+rVV10 gave after the learned potential's quench.", "known_error": "It was about 4% under the measured density in 32 chalcogenide glasses and films.", "g_per_cm3": 3.12}, "thermal_conductivity": {"method": "Calculated by the harmonic theory of Allen and Feldman, in r²SCAN+rVV10 without spin, by our plane-wave PAW DFT code. That relaxed the cell's atoms again at its volume, to 0.003 eV/Å, and found its force constants by perturbation theory, at 300 eV and Γ. They were interpolated to 4×4×4 wavevectors, with the long-ranged forces of the Born charges. A mode's diffusivity sums its couplings to the others by the heat flux, and we gave that sum's delta function a Gaussian's standard deviation of 0.57 meV, which is four spacings of the lower half of the modes. The modes have Bose–Einstein statistics, and the structure is frozen at every temperature. Anharmonicity, the long free paths of sound waves, any electrons' heat and a film's interfaces are left out.", "known_error": "It usually reads low, and it failed its check on changes. For about 35 chalcogenide glasses and films at room temperature, it gave a median of about 0.75 of the measured value, and 0.6 to 1.15 for eight in ten. Most bulk selenides read about 0.7, as did Ge₂Sb₂Te₅, the best-measured film, while one laboratory's films and two Te-rich glasses mostly read high. It followed the changes among bulk Ge–Ga–Se glasses, but among like tellurides it did worse than assuming none. Other temperatures are unchecked, and many such glasses soften or crystallise below 600 K.", "at_300_k_w_per_m_k": 0.21, "along_x_y_and_z_at_300_k_w_per_m_k": [0.194, 0.189, 0.246], "by_temperature_w_per_m_k": {"100 K": 0.169, "150 K": 0.189, "200 K": 0.2, "250 K": 0.206, "300 K": 0.21, "400 K": 0.214, "500 K": 0.216, "600 K": 0.217}}, "dielectric_response": {"method": "Perturbation theory in r²SCAN+rVV10 by our DFT code, on one shifted k-point, with the ions' part from the harmonic modes at Γ. One soft mode can dominate that part in a cell.", "known_error": "These weren't checked against measurements, and defect levels in a quenched cell's gap can inflate them. In 99 chalcogenide cells the electronic constant was a median 6% above that of a method in VASP, and the static one 9%.", "electronic_dielectric_constant": 5.74, "static_dielectric_constant": 8.08, "mean_born_charges_e": {"As": 1.21, "Ge": 2.53, "S": -1.37}}, "run_times": ["r²SCAN+rVV10 relaxation, perturbation theory with a field and Allen–Feldman sums in our DFT code (104 atoms): 721 s on 16 vCPUs (AMD EPYC)."]}